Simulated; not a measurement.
{"formula": "C8H7EuO9S", "space_group": "P-1", "property": "electric field gradients and quadrupole couplings", "method": {"name": "r²SCAN+rVV10", "program": "dft", "known_error": "In our tests on 74 crystals, none a known magnet or with a U, 83 quadrupole couplings lay typically 10% from the measured ones, but small ones can be far off, and in four salts with nearly degenerate d orbitals Fe's Mössbauer splittings were mostly 1.6 to 3 times too large."}, "notes": ["The gradients are for atoms at rest. Vzz is the tensor's principal value of largest size. A coupling is the size of eQVzz/h, for the isotope's tabulated quadrupole moment Q (Stone, IAEA, INDC(NDS)-0833, 2021). A site's number counts its element's sites in the structure's order.", "Spin–orbit coupling is left out, which can move the gradients at and beside Eu. In our tests it moved some heavy elements' by next to nothing, and Bi's in Bi₂Se₃ by over half.", "The gradients are those of the magnetic state, whose order, uneven filling of the orbitals or slight distortion can give a site a gradient or an asymmetry that the structure's symmetry forbids. Where it makes a site's atoms differ, the largest is given. An NQR line leaves out the hyperfine field of that order, which would split it.", "Our tests had no ²H. Where water or a CH₃, NH₃ or NH₄ group turns, a measured coupling is an average, and can be far smaller.", "The remaining notes are on the crystal's structure and ground state.", "r²SCAN puts Eu's filled 4f levels too high, which narrows the gap of a compound of divalent Eu or closes it, and its volume can be 5% too small. It also binds trivalent Eu too weakly, by about 0.6 eV for each Eu atom beyond its usual error, in our test against measurement.", "Beside the open 4f shell of trivalent Ce, Eu or Yb, the gap in r²SCAN+rVV10 usually opens at the 4f levels, and was 4 to 8 times too narrow in our tests on five oxides.", "r²SCAN+rVV10 can choose the wrong magnetic order, or give one to a crystal that really has none."], "caution": "Some of these results are doubtful; see the notes after them.", "values": {"sites": {"Eu": {"Vzz_1e21_V_per_m2": null}, "H1": {"Vzz_1e21_V_per_m2": 3.77, "asymmetry": 0.1, "isotope": "2H", "quadrupole_coupling_size_MHz": 0.26, "highest_NQR_line_MHz": 0.202}, "H2": {"Vzz_1e21_V_per_m2": 3.86, "asymmetry": 0.14, "isotope": "2H", "quadrupole_coupling_size_MHz": 0.267, "highest_NQR_line_MHz": 0.21}, "H3": {"Vzz_1e21_V_per_m2": 2.77, "asymmetry": 0.03, "isotope": "2H", "quadrupole_coupling_size_MHz": 0.192, "highest_NQR_line_MHz": 0.145}, "H4": {"Vzz_1e21_V_per_m2": 3.61, "asymmetry": 0.13, "isotope": "2H", "quadrupole_coupling_size_MHz": 0.25, "highest_NQR_line_MHz": 0.196}, "H5": {"Vzz_1e21_V_per_m2": 2.82, "asymmetry": 0.08, "isotope": "2H", "quadrupole_coupling_size_MHz": 0.195, "highest_NQR_line_MHz": 0.15}, "H6": {"Vzz_1e21_V_per_m2": 2.83, "asymmetry": 0.06, "isotope": "2H", "quadrupole_coupling_size_MHz": 0.196, "highest_NQR_line_MHz": 0.15}, "H7": {"Vzz_1e21_V_per_m2": 3.84, "asymmetry": 0.11, "isotope": "2H", "quadrupole_coupling_size_MHz": 0.265, "highest_NQR_line_MHz": 0.206}, "C1": {"Vzz_1e21_V_per_m2": 3.72, "asymmetry": 0.35}, "C2": {"Vzz_1e21_V_per_m2": 3.54, "asymmetry": 0.21}, "C3": {"Vzz_1e21_V_per_m2": 2.77, "asymmetry": 0.15}, "C4": {"Vzz_1e21_V_per_m2": 3.93, "asymmetry": 0.33}, "C5": {"Vzz_1e21_V_per_m2": 2.07, "asymmetry": 0.4}, "C6": {"Vzz_1e21_V_per_m2": -2.11, "asymmetry": 0.37}, "C7": {"Vzz_1e21_V_per_m2": 3.24, "asymmetry": 0.11}, "C8": {"Vzz_1e21_V_per_m2": 2.82, "asymmetry": 0.34}, "O1": {"Vzz_1e21_V_per_m2": -14.0, "asymmetry": 0.79, "Vzz_axis": "at 86° to the line to its nearest atom, an H", "isotope": "17O", "quadrupole_coupling_size_MHz": 8.68, "highest_NQR_line_MHz": 2.37}, "O2": {"Vzz_1e21_V_per_m2": 12.6, "asymmetry": 0.21, "Vzz_axis": "towards a neighbouring S", "isotope": "17O", "quadrupole_coupling_size_MHz": 7.82, "highest_NQR_line_MHz": 2.32}, "O3": {"Vzz_1e21_V_per_m2": 12.8, "asymmetry": 0.09, "Vzz_axis": "towards a neighbouring S", "isotope": "17O", "quadrupole_coupling_size_MHz": 7.93, "highest_NQR_line_MHz": 2.37}, "O4": {"Vzz_1e21_V_per_m2": -10.2, "asymmetry": 0.66, "Vzz_axis": "at 87° to its shortest bond (to C)", "isotope": "17O", "quadrupole_coupling_size_MHz": 6.33, "highest_NQR_line_MHz": 1.77}, "O5": {"Vzz_1e21_V_per_m2": -10.2, "asymmetry": 0.99, "isotope": "17O", "quadrupole_coupling_size_MHz": 6.33, "highest_NQR_line_MHz": 1.68}, "O6": {"Vzz_1e21_V_per_m2": -14.3, "asymmetry": 0.71, "Vzz_axis": "at 87° to the line to its nearest atom, an H", "isotope": "17O", "quadrupole_coupling_size_MHz": 8.87, "highest_NQR_line_MHz": 2.46}, "O7": {"Vzz_1e21_V_per_m2": -10.2, "asymmetry": 0.82, "Vzz_axis": "at 88° to its shortest bond (to C)", "isotope": "17O", "quadrupole_coupling_size_MHz": 6.32, "highest_NQR_line_MHz": 1.72}, "O8": {"Vzz_1e21_V_per_m2": -11.1, "asymmetry": 0.66, "Vzz_axis": "at 87° to its shortest bond (to C)", "isotope": "17O", "quadrupole_coupling_size_MHz": 6.89, "highest_NQR_line_MHz": 1.93}, "O9": {"Vzz_1e21_V_per_m2": 12.9, "asymmetry": 0.14, "Vzz_axis": "towards a neighbouring S", "isotope": "17O", "quadrupole_coupling_size_MHz": 7.99, "highest_NQR_line_MHz": 2.39}, "S": {"Vzz_1e21_V_per_m2": -1.92, "asymmetry": 0.33, "isotope": "33S", "quadrupole_coupling_size_MHz": 3.22, "highest_NQR_line_MHz": 1.64}}}, "structure": {"cell": {"a": 6.029, "b": 9.377, "c": 10.549, "alpha": 98.93, "beta": 95.7, "gamma": 108.76}, "sites": [["Eu", "2i", 0.1623, 0.1683, 0.3947], ["H", "2i", -0.0136, 0.65, 0.3904], ["H", "2i", 0.1265, 0.4736, 0.3867], ["H", "2i", 0.1658, 0.8646, 0.9778], ["H", "2i", 0.195, 0.8101, 0.4268], ["H", "2i", 0.2043, 0.3227, 0.8548], ["H", "2i", 0.3481, 0.3778, 0.0911], ["H", "2i", 0.3971, 0.521, 0.4053], ["C", "2i", 0.2846, 0.9489, 0.2342], ["C", "2i", 0.3018, 0.8218, 0.0137], ["C", "2i", 0.3414, 0.2812, 0.8916], ["C", "2i", 0.3476, 0.1726, 0.6629], ["C", "2i", 0.3857, 0.8553, 0.1466], ["C", "2i", 0.3959, 0.7366, 0.9298], ["C", "2i", 0.4234, 0.3136, 0.0241], ["C", "2i", 0.4367, 0.1974, 0.8053], ["O", "2i", 0.0717, 0.7369, 0.4607], ["O", "2i", 0.1233, 0.5268, 0.7355], ["O", "2i", 0.148, 0.7928, 0.745], ["O", "2i", 0.1422, 0.0076, 0.1873], ["O", "2i", 0.1747, 0.0548, 0.6059], ["O", "2i", 0.2569, 0.4454, 0.4235], ["O", "2i", 0.3465, 0.9709, 0.3568], ["O", "2i", 0.4371, 0.278, 0.6033], ["O", "2i", 0.4804, 0.7112, 0.6925], ["S", "2i", 0.2787, 0.6881, 0.7624]], "relaxed_in": "r²SCAN+rVV10", "starting_structure": "a measured one from the Crystallography Open Database"}, "ground_state": {"method": "r²SCAN+rVV10", "program": "dft", "energy_above_hull_meV_per_atom": 137, "magnetic_order": "ferromagnetic", "kind_of_order_is_decided_in_this_method": false}, "notes_on_the_results": {"notes": ["In 10²¹ V/m², Vzz comes out as +11.4 (asymmetry 0.47) at Eu. That isn't given as a value, since the f shell isn't half full, and this calculation can't be relied on for which of its orbitals are filled.", "By Löwdin's projections, O1's p orbital along the axis of Vzz holds 1.92 electrons, and the two across it 1.56 each on average; O6's p orbital along the axis of Vzz holds 1.92 electrons, and the two across it 1.56 each on average; O9's p orbital along the axis of Vzz holds 1.45 electrons, and the two across it 1.77 each on average. These counts move charge from anions to cations, so they compare only between sites with like neighbours, and to about 0.03 electron. In our tests such counts followed large changes of a gradient, but not always those of about 10%.", "Where the asymmetry is near 1, Vzz's sign and axis say little.", "The remaining notes are on the crystal's structure and ground state.", "Its Eu has a moment of about 6 μB, which marks it as trivalent, or nearly so. The real trivalent ion has no moment in its ground state, since its orbital moment, which is left out here, cancels its spin. r²SCAN+rVV10 also puts its one empty majority-spin 4f level at or just above the Fermi level, which closes any real gap or makes it far too narrow.", "The magnetic order is undecided, since the lowest states are too close to rank with confidence.", "The gap depends on the order: in r²SCAN+rVV10 and on the same k-points, another state, with opposed spins and no net moment, has a gap that is 0.06 eV wider."]}, "run_times": {"this_property": ["r²SCAN+rVV10 single point with electric field gradients (52 atoms, 72 k-points, spin-polarised): 2.2 min on 16 vCPUs (AMD EPYC).", "r²SCAN+rVV10 single point (52 atoms, 72 k-points, spin-polarised): 3.5 min on 16 vCPUs (AMD EPYC).", "Together these used 92 vCPU-minutes."]}}